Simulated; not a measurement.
{"subject": "Diffusion of H as an interstitial, at charge -1, along the (110) twin boundary of HfO2 (monoclinic)", "series": ["Interstitials diffusing along the (110) twin boundary of HfO2 (monoclinic), in which the moving element or its charge changes", "Diffusion of H as an interstitial, at charge -1, along grain boundaries of HfO2 (monoclinic), in which the boundary changes"], "method": "Plane-wave PAW r²SCAN, at a cutoff of 540 eV, with no spin–orbit coupling, zero-point energy, tunnelling or entropy. The periodic cell has 324 sites and one defect, 9.5 Å from its images. Its size is fixed, as are the atoms at its second boundary, 16.4 Å away. The perfect crystal's cell has 240 sites, and meshes that are about as dense. A learned potential proposed the defect's forms and the hops between them, some of several atoms at once, within about 4.5 Å of the boundary. An optimiser of ours then relaxed on r²SCAN's forces the forms that might be lowest, and the forms and saddles of the lowest routes, aiming at 0.03 eV/Å, on 2 k-points and with a Gaussian smearing of 0.01 eV. Those runs had no spin. Hops in which atoms pass from site to site in a ring round the cell were left out. Each relaxed hop was traced from end to end, in steps that move no atom by more than about 0.7 Å, so a short one may have no points but its ends and its top. No frequencies were calculated. Each energy is a single point on 2 k-points, with a search for lower electronic states, extrapolated from a smearing of 0.01 eV. In the hybrids that search is the program's lighter one. The other methods are such single points on r²SCAN's deciding structures, on 2 k-points, scaled to their own volume of HfO2: HSE06 (510 eV, lengths × 1), DD-PBE0 (510 eV, lengths × 1.001) and PBEsol (510 eV, lengths × 0.9974). Lengths, charges and moments are r²SCAN's. DD-PBE0 is a dielectric-dependent hybrid, whose share of exact exchange, 0.22, is one over r²SCAN's electronic permittivity of the host. The cell's charge is fixed, on a uniform background, with no correction for its images. Levels are means over the k-points, counted from the perfect crystal's valence edge. One with little share near the defect is the host's. The cell's charge bends the bands, and so shifts them by tenths of an eV or more. A route is a chain of hops that carries H on without end, at least partly along the named direction, and its migration barrier is its highest point over that defect's lowest form. Each migration barrier counts from the lowest state in its own cell, so where the boundary binds the mover it can have a higher one than the crystal and still carry more.", "known_errors": "In random cases with a gap, a second search, twice as hard and on another potential, changed the easiest direction's value by 0.14 eV on average (10% of the mean value), and by over 0.1 eV in 2 of 12, and the other direction's by 0.05 eV on average (3% of the mean value), and by over 0.1 eV in 1 of 10. In tests, mostly of metals' grain boundaries, a new search in a cell of about twice the area changed the easiest direction's value by 0.15 eV on average (8% of the mean value), and by over 0.1 eV in 7 of 12, and the other direction's by 0.13 eV on average (6% of the mean value), and by over 0.1 eV in 3 of 11. One ordered boundary or interface at 0 K isn't a real one, which is more disordered and has many routes.", "lab_check": "This sort missed its lab check, of migration barriers in oxides. The mean error of r²SCAN was 2.69 eV for 6 measured activation energies, none in HfO₂ (75% of their size, with all of ours too low). Differences between movers in one oxide were off by 2.33 eV, or 166% of their measured size. A measured one can include the cost of forming the defect, which a migration barrier doesn't.", "clean_boundary": {"method": "r²SCAN", "crystal": "monoclinic", "disorientation_deg": 91.54, "energy_J_m2": 0.547, "excess_volume_A": 0.09, "roomiest_hole_radius_A": 2.13, "roomiest_hole_radius_in_the_bulk_A": 2.03, "repeat_in_coincidence_cells": 1, "found_by": "A search of 1,166 trials on interatomic potentials, ranked by the learned PET-MAD, varied the grains' slide, the boundary's number of atoms and its repeat, at the crystal's composition. r²SCAN relaxed the lowest candidates, and this is the lowest of those that ended soundly, or the simplest that ties with it. A candidate whose thin grains transformed to their middles fell lower, so this form is metastable in this cell."}, "gap_of_the_perfect_crystal_eV": {"r²SCAN": 4.59, "HSE06": 5.68, "DD-PBE0": 6.15, "PBEsol": 4.0}, "in_the_perfect_crystal": [{"defect": "H as an interstitial", "searched": {"PET-MAD": {"starts": 88, "forms": 6, "paths": 100}, "r²SCAN": {"forms": 7, "paths": 5, "further_tops_looked_at": 18}}, "forms": [{"form": "A", "H": {"neighbours_A": {"Hf": [1.98, 1.99], "O": [2.15, 2.17, 2.17, 2.24]}, "next_atom_beyond_those_A": 2.52, "Voronoi_volume_A3": 9.7, "Bader_charge_e": -0.53}, "levels": {"r²SCAN": {"highest_filled": {"eV": 1.01, "share_near_the_defect": 0.86}, "lowest_empty": {"eV": 4.62, "share_near_the_defect": 0.02}}, "HSE06": {"highest_filled": {"eV": 1.2, "share_near_the_defect": 0.88}, "lowest_empty": {"eV": 5.72, "share_near_the_defect": 0.02}}}, "over_the_lowest_form_eV": {"r²SCAN": 0.0}}], "main_hops": [{"hop": 1, "between_forms": ["A", "A"], "atoms_that_move_A": [["H", 2.58]], "H_at_the_top": {"neighbours_A": {"Hf": [2.02, 2.1], "O": [2.23, 2.25, 2.27, 2.28]}, "next_atom_beyond_those_A": 2.6, "Voronoi_volume_A3": 11.1, "Bader_charge_e": -0.56}, "levels": {"r²SCAN": {"highest_filled": {"eV": 1.35, "share_near_the_defect": 0.89}, "lowest_empty": {"eV": 4.62, "share_near_the_defect": 0.04}}}, "top_over_its_two_ends_eV": {"r²SCAN": [0.43, 0.43]}, "top_over_the_lowest_form_eV": {"r²SCAN": 0.43}}, {"hop": 2, "between_forms": ["A", "A"], "atoms_that_move_A": [["H", 4.11]], "H_at_the_top": {"neighbours_A": {"Hf": [1.83, 1.87], "O": [1.95, 2.04, 2.05, 2.11]}, "next_atom_beyond_those_A": 2.57, "Voronoi_volume_A3": 9.7, "Bader_charge_e": -0.48}, "levels": {"r²SCAN": {"highest_filled": {"eV": 1.42, "share_near_the_defect": 0.89}, "lowest_empty": {"eV": 4.62, "share_near_the_defect": 0.08}}, "HSE06": {"highest_filled": {"eV": 1.61, "share_near_the_defect": 0.9}, "lowest_empty": {"eV": 5.72, "share_near_the_defect": 0.08}}}, "top_over_its_two_ends_eV": {"r²SCAN": [1.63, 1.63]}, "top_over_the_lowest_form_eV": {"r²SCAN": 1.63}}], "lowest_route_in_any_direction": {"hops_in_a_repeat": 4, "repeat_A": 5.29, "highest_hop": 2, "migration_barrier_eV": {"r²SCAN": 1.63, "HSE06": 1.63, "DD-PBE0": 1.62, "PBEsol": 1.56}}}], "at_the_boundary": [{"defect": "H as an interstitial", "searched": {"PET-MAD": {"starts": 188, "forms": 33, "paths": 236}, "r²SCAN": {"forms": 32, "paths": 18, "further_tops_looked_at": 52}}, "forms": [{"form": "A", "H": {"height_A": 3.54, "neighbours_A": {"Hf": [1.94, 2.17, 2.63, 2.66], "O": [2.22, 2.24, 2.31, 2.33, 2.33, 2.36, 2.58]}, "next_atom_beyond_those_A": 3.1, "Voronoi_volume_A3": 9.7, "Bader_charge_e": -0.55}, "levels": {"r²SCAN": {"highest_filled": {"eV": 0.91, "share_near_the_defect": 0.87}, "lowest_empty": {"eV": 4.8, "share_near_the_defect": 0.0}}, "HSE06": {"highest_filled": {"eV": 1.11, "share_near_the_defect": 0.88}, "lowest_empty": {"eV": 5.91, "share_near_the_defect": 0.0}}}, "over_the_lowest_form_eV": {"r²SCAN": 0.0}}, {"form": "B", "H": {"height_A": 1.82, "neighbours_A": {"Hf": [2.08, 2.09, 2.17], "O": [2.16, 2.25, 2.28, 2.31, 2.4, 2.47, 2.53]}, "next_atom_beyond_those_A": 2.7, "Voronoi_volume_A3": 9.0, "Bader_charge_e": -0.57}, "atoms_between_sites": ["H", "O"], "host_atoms_well_off_their_sites": 1, "levels": {"r²SCAN": {"highest_filled": {"eV": 0.54, "share_near_the_defect": 0.83}, "lowest_empty": {"eV": 4.81, "share_near_the_defect": 0.01}}, "HSE06": {"highest_filled": {"eV": 0.71, "share_near_the_defect": 0.86}, "lowest_empty": {"eV": 5.93, "share_near_the_defect": 0.01}}}, "over_the_lowest_form_eV": {"r²SCAN": 0.0}}, {"form": "C", "H": {"height_A": 3.4, "neighbours_A": {"Hf": [2.02, 2.03, 2.37], "O": [2.14, 2.17, 2.19, 2.24, 2.52, 2.56, 2.62]}, "next_atom_beyond_those_A": 2.98, "Voronoi_volume_A3": 9.5, "Bader_charge_e": -0.53}, "levels": {"r²SCAN": {"highest_filled": {"eV": 1.26, "share_near_the_defect": 0.87}, "lowest_empty": {"eV": 4.77, "share_near_the_defect": 0.0}}}, "over_the_lowest_form_eV": {"r²SCAN": 0.49}}], "main_hops": [{"hop": 1, "between_forms": ["C", "A"], "atoms_that_move_A": [["H", 3.43]], "H_at_the_top": {"height_A": 3.15, "neighbours_A": {"Hf": [1.81], "O": [2.09, 2.1, 2.12, 2.16]}, "next_atom_beyond_those_A": 2.55, "Voronoi_volume_A3": 9.7, "Bader_charge_e": -0.49}, "levels": {"r²SCAN": {"highest_filled": {"eV": 2.01, "share_near_the_defect": 0.92}, "lowest_empty": {"eV": 4.77, "share_near_the_defect": 0.0}}}, "top_over_its_two_ends_eV": {"r²SCAN": [1.3, 1.79]}, "top_over_the_lowest_form_eV": {"r²SCAN": 1.79}}, {"hop": 2, "between_forms": ["C", "A"], "atoms_that_move_A": [["H", 4.06]], "H_at_the_top": {"height_A": 4.36, "neighbours_A": {"Hf": [1.9, 1.97], "O": [2.06, 2.12, 2.16]}, "next_atom_beyond_those_A": 2.65, "Voronoi_volume_A3": 11.0, "Bader_charge_e": -0.56}, "levels": {"r²SCAN": {"highest_filled": {"eV": 1.33, "share_near_the_defect": 0.87}, "lowest_empty": {"eV": 4.72, "share_near_the_defect": 0.0}}, "HSE06": {"highest_filled": {"eV": 1.51, "share_near_the_defect": 0.88}, "lowest_empty": {"eV": 5.83, "share_near_the_defect": 0.0}}}, "top_over_its_two_ends_eV": {"r²SCAN": [1.43, 1.92]}, "top_over_the_lowest_form_eV": {"r²SCAN": 1.92}}], "lowest_route_along_[001]": {"hops_in_a_repeat": 2, "repeat_A": {"[001]": 0.84, "normal to [001]": 7.23}, "highest_hop": 2, "migration_barrier_eV": {"r²SCAN": 1.92, "HSE06": 1.91, "DD-PBE0": 1.89, "PBEsol": 2.05}}, "lowest_route_along_the_normal_to_[001]": {"hops_in_a_repeat": 2, "repeat_A": {"[001]": 0.84, "normal to [001]": 7.23}, "highest_hop": 2, "migration_barrier_eV": {"r²SCAN": 1.92, "HSE06": 1.91, "DD-PBE0": 1.89, "PBEsol": 2.05}}}], "result": {"in the perfect crystal": {"migration_barrier_eV": {"r²SCAN": 1.63, "HSE06": 1.63, "DD-PBE0": 1.62, "PBEsol": 1.56}}, "along [001]": {"migration_barrier_eV": {"r²SCAN": 1.92, "HSE06": 1.91, "DD-PBE0": 1.89, "PBEsol": 2.05}}, "along the normal to [001]": {"migration_barrier_eV": {"r²SCAN": 1.92, "HSE06": 1.91, "DD-PBE0": 1.89, "PBEsol": 2.05}}, "easiest_direction_less_the_perfect_crystal_eV": {"r²SCAN": 0.29, "HSE06": 0.28, "DD-PBE0": 0.28, "PBEsol": 0.49}, "agreement": "The methods agree on the sign. In r²SCAN, HSE06, DD-PBE0 and PBEsol the migration barrier is higher along the boundary. They span 0.21 eV, or 43% of the largest. A charged cell gives no segregation energy, so this doesn't say whether the boundary carries more or less than the crystal. A barrier can be higher only because the defect is bound.", "log10_rates": {"about": "The common logarithm of (kT/h) exp(−E/kT), per second, with that migration barrier as E. The prefactor is assumed, and entropies and correlation are left out, so it may be off by a few powers of ten. It's for a defect that is already there.", "at_400_C": {"easiest direction": {"r²SCAN": -1.2, "HSE06": -1.2, "DD-PBE0": -1.0, "PBEsol": -2.2, "spread": 1.2}, "perfect crystal": {"r²SCAN": 0.9, "HSE06": 0.9, "DD-PBE0": 1.0, "PBEsol": 1.5, "spread": 0.6}}, "at_1000_C": {"easiest direction": {"r²SCAN": 5.8, "HSE06": 5.9, "DD-PBE0": 5.9, "PBEsol": 5.3, "spread": 0.6}, "perfect crystal": {"r²SCAN": 7.0, "HSE06": 7.0, "DD-PBE0": 7.0, "PBEsol": 7.2, "spread": 0.2}}}}, "structures": {"of": "H as an interstitial, at the boundary, relaxed in r²SCAN", "cell_A": [[9.7484, 7.2311, 0.0], [-6.1364, 7.2311, 0.0], [0.0, 0.0, 32.7046]], "boundary_at_z_A": 16.35, "symbols": "O Hf O O O Hf O O Hf O O O Hf O O Hf O O O Hf O O Hf O O O Hf O O Hf O O O Hf O O Hf O O O Hf O Hf O O Hf Hf O O O O O O Hf Hf O O Hf Hf O O O O O O Hf Hf O O Hf Hf O O O O O O Hf Hf O O Hf O Hf O O O Hf O O Hf O O O Hf O Hf O O Hf Hf O O O O O O Hf Hf O O Hf Hf O O O O O O Hf Hf O O Hf Hf O O O O O O Hf Hf O O Hf Hf O O Hf Hf O O O O O O Hf Hf O O Hf Hf O O O O O O Hf Hf O O Hf Hf O O O O O O Hf Hf O O Hf O Hf O O O Hf O O Hf O O O Hf O Hf O O Hf Hf O O O O O O Hf Hf O O Hf Hf O O O O O O Hf Hf O O Hf Hf O O O O O O Hf Hf O O Hf Hf O O Hf Hf O O O O O O Hf Hf O O Hf Hf O O O O O O Hf Hf O O Hf Hf O O O O O O Hf Hf O O Hf O Hf O O O Hf O O Hf O O O Hf O Hf O O Hf Hf O O O O O O Hf Hf O O Hf Hf O O O O O O Hf Hf O O Hf Hf O O O O O O Hf Hf O O Hf H", "lowest_form_A": [[3.87, 0.85, 0.01], [1.39, 6.67, 0.08], [1.18, 1.12, 0.36], [-0.11, 6.23, 1.72], [2.53, 6.29, 1.74], [4.88, 0.76, 1.82], [2.33, 3.21, 1.88], [1.91, 6.83, 30.82], [4.46, 4.38, 30.88], [2.95, 2.68, 30.96], [0.32, 2.62, 30.99], [0.76, 4.74, 32.35], [1.81, 3.05, 32.62], [3.45, 4.46, 32.7], [3.03, 8.08, 0.01], [0.55, 13.9, 0.08], [0.34, 8.35, 0.36], [-0.95, 13.46, 1.72], [1.69, 13.52, 1.74], [4.03, 8.0, 1.82], [1.49, 10.44, 1.88], [1.07, 14.06, 30.82], [3.61, 11.61, 30.88], [2.11, 9.91, 30.96], [-0.53, 9.85, 30.99], [-0.08, 11.97, 32.35], [0.97, 10.28, 32.62], [2.61, 11.69, 32.7], [8.32, 8.08, 0.01], [5.84, 13.9, 0.08], [5.64, 8.35, 0.36], [4.35, 13.46, 1.72], [6.98, 13.52, 1.74], [9.33, 8.0, 1.82], [6.78, 10.44, 1.88], [6.36, 14.06, 30.82], [8.91, 11.61, 30.88], [7.4, 9.91, 30.96], [4.77, 9.85, 30.99], [5.22, 11.97, 32.35], [6.26, 10.28, 32.62], [7.9, 11.69, 32.7], [3.92, 4.56, 2.05], [-0.29, 2.84, 2.08], [1.18, 1.02, 3.23], [1.32, 6.5, 3.46], [1.28, 3.03, 3.62], [3.86, 0.57, 3.66], [0.07, 4.76, 3.8], [2.73, 4.75, 3.84], [2.54, 2.61, 5.27], [-0.11, 2.57, 5.3], [1.4, 6.86, 5.45], [3.98, 4.33, 5.52], [3.92, 0.9, 5.68], [4.03, 6.34, 5.94], [0.41, 4.58, 6.76], [1.32, 2.8, 7.07], [0.43, 6.59, 7.23], [3.05, 4.02, 7.31], [0.06, 1.12, 7.43], [2.7, 1.07, 7.47], [1.7, 6.16, 8.87], [4.34, 6.1, 8.92], [1.34, 3.2, 9.07], [3.97, 0.63, 9.12], [3.07, 4.42, 9.32], [4.0, 2.63, 9.6], [0.37, 0.89, 10.45], [0.47, 6.33, 10.67], [0.41, 2.95, 10.95], [3.05, 0.29, 10.9], [4.5, 4.64, 11.05], [1.88, 4.64, 11.05], [1.79, 2.33, 12.43], [4.37, 2.47, 12.56], [0.54, 6.65, 12.7], [3.08, 4.17, 12.73], [3.12, 0.7, 12.9], [3.22, 6.17, 13.12], [4.66, 4.36, 14.35], [0.49, 2.74, 14.22], [2.11, 3.97, 14.5], [-0.49, 6.44, 14.58], [1.86, 0.94, 14.55], [4.51, 0.98, 14.61], [3.19, 6.11, 15.98], [2.97, 0.63, 16.25], [0.51, 6.46, 16.38], [1.14, 2.66, 16.41], [2.71, 4.14, 16.43], [3.81, 2.48, 16.7], [4.2, 4.62, 18.06], [1.56, 4.56, 18.07], [0.07, 2.84, 18.16], [2.62, 0.39, 18.24], [0.16, 6.28, 18.42], [5.27, 0.8, 18.54], [3.73, 2.6, 19.58], [2.76, 4.35, 19.8], [3.64, 0.59, 19.96], [1.05, 3.08, 20.02], [4.01, 6.08, 20.16], [1.35, 6.1, 20.21], [2.36, 1.0, 21.62], [5.01, 1.05, 21.66], [2.68, 3.97, 21.8], [0.08, 6.52, 21.86], [0.98, 2.73, 22.02], [0.04, 4.51, 22.32], [3.65, 6.27, 23.11], [3.56, 0.82, 23.38], [3.62, 4.26, 23.58], [1.0, 6.83, 23.66], [4.83, 2.5, 23.79], [2.18, 2.54, 23.83], [2.34, 4.7, 25.23], [-0.31, 4.74, 25.28], [3.52, 0.42, 25.4], [0.9, 2.98, 25.47], [0.96, 6.42, 25.66], [0.87, 0.97, 25.95], [4.5, 2.73, 26.76], [3.55, 4.51, 27.02], [4.44, 0.72, 27.19], [1.86, 3.25, 27.25], [-0.5, 6.19, 27.41], [2.15, 6.24, 27.44], [3.18, 1.13, 28.86], [0.51, 1.15, 28.9], [3.45, 4.18, 29.05], [0.88, 6.65, 29.08], [1.75, 2.89, 29.25], [0.77, 4.64, 29.47], [-0.7, 6.46, 30.62], [4.35, 0.95, 30.66], [3.08, 11.8, 2.05], [-1.13, 10.07, 2.07], [0.34, 8.25, 3.23], [0.48, 13.73, 3.46], [0.44, 10.26, 3.62], [3.02, 7.8, 3.66], [-0.78, 12.0, 3.8], [1.89, 11.98, 3.84], [1.7, 9.85, 5.26], [-0.95, 9.8, 5.29], [0.55, 14.1, 5.46], [3.14, 11.56, 5.52], [3.09, 8.12, 5.68], [3.19, 13.57, 5.94], [-0.44, 11.81, 6.75], [0.49, 10.02, 7.04], [-0.41, 13.82, 7.24], [2.21, 11.26, 7.31], [-0.79, 8.36, 7.42], [1.86, 8.31, 7.47], [0.85, 13.37, 8.88], [3.5, 13.34, 8.93], [0.5, 10.43, 9.04], [3.12, 7.86, 9.13], [2.23, 11.67, 9.32], [3.15, 9.87, 9.59], [-0.47, 8.11, 10.4], [-0.38, 13.55, 10.67], [-0.42, 10.12, 10.84], [2.16, 7.6, 10.9], [3.66, 11.88, 11.05], [1.02, 11.83, 11.09], [0.83, 9.71, 12.52], [3.48, 9.71, 12.56], [-0.3, 13.83, 12.69], [2.27, 11.42, 12.75], [2.24, 7.93, 12.9], [2.41, 13.43, 13.1], [3.77, 11.59, 14.4], [-0.34, 9.88, 14.32], [1.19, 11.29, 14.46], [-1.32, 13.67, 14.53], [1.03, 8.15, 14.59], [3.66, 8.2, 14.61], [2.35, 13.36, 15.98], [2.18, 7.81, 16.25], [-0.34, 13.68, 16.36], [0.28, 9.92, 16.38], [1.88, 11.39, 16.38], [2.95, 9.71, 16.68], [3.36, 11.85, 18.04], [0.73, 11.78, 18.05], [-0.77, 10.08, 18.17], [1.79, 7.61, 18.23], [-0.68, 13.51, 18.41], [4.42, 8.03, 18.51], [2.89, 9.83, 19.56], [1.92, 11.58, 19.78], [2.81, 7.83, 19.96], [0.21, 10.32, 20.01], [3.17, 13.29, 20.17], [0.51, 13.32, 20.21], [1.52, 8.24, 21.62], [4.18, 8.29, 21.66], [1.84, 11.2, 21.8], [-0.76, 13.75, 21.86], [0.14, 9.96, 22.02], [-0.8, 11.74, 22.32], [2.81, 13.5, 23.11], [2.72, 8.06, 23.38], [2.78, 11.49, 23.57], [0.16, 14.06, 23.66], [3.99, 9.73, 23.78], [1.34, 9.77, 23.83], [1.5, 11.93, 25.23], [-1.15, 11.98, 25.28], [2.68, 7.65, 25.4], [0.06, 10.21, 25.47], [0.12, 13.65, 25.66], [0.03, 8.2, 25.95], [3.66, 9.96, 26.76], [2.71, 11.74, 27.02], [3.6, 7.96, 27.19], [1.01, 10.48, 27.25], [-1.34, 13.42, 27.41], [1.31, 13.47, 27.44], [2.34, 8.36, 28.86], [-0.33, 8.38, 28.9], [2.61, 11.42, 29.05], [0.04, 13.88, 29.08], [0.91, 10.12, 29.25], [-0.07, 11.87, 29.47], [-1.55, 13.69, 30.62], [3.51, 8.18, 30.66], [8.37, 11.8, 2.05], [4.17, 10.07, 2.08], [5.64, 8.25, 3.23], [5.77, 13.73, 3.46], [5.74, 10.26, 3.62], [8.31, 7.79, 3.66], [4.52, 11.99, 3.8], [7.18, 11.98, 3.84], [7.0, 9.84, 5.26], [4.35, 9.8, 5.3], [5.85, 14.09, 5.45], [8.44, 11.56, 5.52], [8.38, 8.12, 5.69], [8.49, 13.58, 5.93], [4.86, 11.81, 6.76], [5.79, 10.02, 7.04], [4.88, 13.82, 7.24], [7.51, 11.25, 7.3], [4.51, 8.35, 7.43], [7.16, 8.31, 7.48], [6.14, 13.37, 8.88], [8.79, 13.34, 8.88], [5.8, 10.42, 9.04], [8.44, 7.89, 9.15], [7.52, 11.66, 9.32], [8.46, 9.88, 9.61], [4.81, 8.1, 10.42], [4.92, 13.57, 10.69], [4.86, 10.12, 10.84], [7.44, 7.58, 10.89], [8.9, 11.93, 10.99], [6.3, 11.8, 11.1], [6.09, 9.69, 12.53], [8.72, 9.65, 12.54], [5.04, 13.82, 12.71], [7.55, 11.41, 12.73], [7.52, 7.92, 12.9], [7.73, 13.37, 13.14], [8.95, 11.53, 14.73], [4.93, 9.89, 14.33], [6.44, 11.31, 14.43], [3.98, 13.72, 14.53], [6.31, 8.14, 14.57], [8.96, 8.24, 14.6], [7.63, 13.41, 16.02], [7.46, 7.83, 16.24], [4.93, 13.72, 16.37], [5.59, 9.9, 16.36], [7.24, 11.38, 16.32], [8.22, 9.67, 16.77], [8.66, 11.85, 18.05], [6.04, 11.79, 18.02], [4.53, 10.09, 18.14], [7.09, 7.58, 18.23], [4.62, 13.51, 18.41], [9.72, 8.02, 18.55], [8.18, 9.82, 19.59], [7.22, 11.58, 19.76], [8.1, 7.82, 19.96], [5.5, 10.32, 19.99], [8.46, 13.3, 20.16], [5.81, 13.32, 20.2], [6.82, 8.23, 21.62], [9.47, 8.28, 21.66], [7.14, 11.21, 21.79], [4.54, 13.74, 21.86], [5.44, 9.96, 22.01], [4.49, 11.74, 22.32], [8.1, 13.5, 23.11], [8.02, 8.05, 23.38], [8.06, 11.49, 23.56], [5.45, 14.06, 23.66], [9.28, 9.73, 23.78], [6.64, 9.77, 23.82], [6.79, 11.93, 25.23], [4.15, 11.98, 25.28], [7.98, 7.65, 25.4], [5.36, 10.21, 25.46], [5.41, 13.65, 25.66], [5.32, 8.2, 25.95], [8.95, 9.96, 26.76], [8.0, 11.74, 27.02], [8.89, 7.95, 27.19], [6.31, 10.48, 27.25], [3.96, 13.42, 27.41], [6.61, 13.47, 27.44], [7.63, 8.36, 28.86], [4.97, 8.38, 28.9], [7.91, 11.42, 29.05], [5.34, 13.88, 29.08], [6.21, 10.12, 29.25], [5.22, 11.87, 29.47], [3.75, 13.69, 30.62], [8.8, 8.18, 30.66], [0.46, 4.07, 12.81]], "top_of_the_easiest_route_A": [[3.87, 0.85, 0.01], [1.39, 6.67, 0.08], [1.18, 1.12, 0.36], [-0.11, 6.23, 1.72], [2.53, 6.29, 1.74], [4.88, 0.76, 1.82], [2.33, 3.21, 1.88], [1.91, 6.83, 30.82], [4.46, 4.38, 30.88], [2.95, 2.68, 30.96], [0.32, 2.62, 30.99], [0.76, 4.74, 32.35], [1.81, 3.05, 32.62], [3.45, 4.46, 32.7], [3.03, 8.08, 0.01], [0.55, 13.9, 0.08], [0.34, 8.35, 0.36], [-0.95, 13.46, 1.72], [1.69, 13.52, 1.74], [4.03, 8.0, 1.82], [1.49, 10.44, 1.88], [1.07, 14.06, 30.82], [3.61, 11.61, 30.88], [2.11, 9.91, 30.96], [-0.53, 9.85, 30.99], [-0.08, 11.97, 32.35], [0.97, 10.28, 32.62], [2.61, 11.69, 32.7], [8.32, 8.08, 0.01], [5.84, 13.9, 0.08], [5.64, 8.35, 0.36], [4.35, 13.46, 1.72], [6.98, 13.52, 1.74], [9.33, 8.0, 1.82], [6.78, 10.44, 1.88], [6.36, 14.06, 30.82], [8.91, 11.61, 30.88], [7.4, 9.91, 30.96], [4.77, 9.85, 30.99], [5.22, 11.97, 32.35], [6.26, 10.28, 32.62], [7.9, 11.69, 32.7], [3.92, 4.56, 2.05], [-0.28, 2.84, 2.06], [1.18, 1.02, 3.23], [1.32, 6.5, 3.46], [1.29, 3.03, 3.62], [3.86, 0.57, 3.66], [0.08, 4.77, 3.79], [2.74, 4.74, 3.84], [2.55, 2.61, 5.27], [-0.1, 2.58, 5.27], [1.42, 6.84, 5.45], [4.0, 4.33, 5.52], [3.94, 0.88, 5.7], [4.06, 6.34, 5.93], [0.42, 4.58, 6.77], [1.35, 2.8, 7.04], [0.44, 6.58, 7.23], [3.09, 4.02, 7.31], [0.08, 1.17, 7.39], [2.72, 1.07, 7.49], [1.71, 6.13, 8.88], [4.38, 6.05, 8.9], [1.41, 3.18, 9.05], [3.97, 0.62, 9.17], [3.13, 4.41, 9.32], [4.04, 2.63, 9.63], [0.4, 0.87, 10.43], [0.52, 6.33, 10.69], [0.48, 2.88, 10.84], [3.05, 0.35, 10.95], [4.6, 4.65, 11.07], [1.93, 4.62, 11.09], [1.74, 2.51, 12.54], [4.4, 2.5, 12.58], [0.62, 6.68, 12.72], [3.18, 4.23, 12.75], [3.16, 0.76, 12.94], [3.27, 6.24, 13.14], [4.75, 4.43, 14.3], [0.56, 2.7, 14.32], [2.13, 4.08, 14.48], [-0.4, 6.48, 14.54], [1.96, 1.02, 14.69], [4.59, 1.02, 14.68], [3.29, 6.17, 16.02], [3.11, 0.6, 16.31], [0.62, 6.4, 16.36], [1.0, 2.86, 16.39], [2.65, 4.24, 16.44], [3.7, 2.55, 16.72], [4.16, 4.65, 18.09], [1.52, 4.6, 18.12], [0.01, 2.89, 18.19], [2.52, 0.47, 18.26], [0.12, 6.32, 18.4], [5.14, 0.8, 18.41], [3.71, 2.63, 19.61], [2.73, 4.38, 19.82], [3.58, 0.62, 19.97], [1.03, 3.07, 20.02], [3.96, 6.11, 20.18], [1.29, 6.13, 20.2], [2.32, 1.02, 21.63], [4.97, 1.07, 21.67], [2.62, 4.02, 21.83], [0.04, 6.54, 21.87], [0.93, 2.75, 22.04], [-0.02, 4.52, 22.3], [3.62, 6.29, 23.14], [3.53, 0.84, 23.39], [3.58, 4.28, 23.59], [0.97, 6.83, 23.66], [4.79, 2.51, 23.79], [2.15, 2.55, 23.83], [2.31, 4.71, 25.24], [-0.33, 4.75, 25.29], [3.49, 0.44, 25.41], [0.88, 2.99, 25.48], [0.93, 6.43, 25.67], [0.84, 0.98, 25.94], [4.48, 2.74, 26.78], [3.53, 4.52, 27.03], [4.42, 0.73, 27.2], [1.84, 3.25, 27.25], [-0.51, 6.2, 27.41], [2.14, 6.24, 27.44], [3.17, 1.14, 28.87], [0.5, 1.15, 28.9], [3.44, 4.19, 29.05], [0.87, 6.65, 29.09], [1.74, 2.89, 29.25], [0.76, 4.64, 29.47], [-0.71, 6.46, 30.62], [4.34, 0.95, 30.67], [3.08, 11.8, 2.05], [-1.13, 10.07, 2.06], [0.34, 8.25, 3.22], [0.48, 13.73, 3.46], [0.45, 10.26, 3.62], [3.02, 7.8, 3.65], [-0.76, 11.99, 3.79], [1.9, 11.98, 3.83], [1.71, 9.83, 5.24], [-0.94, 9.79, 5.29], [0.58, 14.08, 5.45], [3.17, 11.56, 5.5], [3.1, 8.12, 5.68], [3.24, 13.58, 5.89], [-0.41, 11.81, 6.73], [0.49, 10.0, 7.02], [-0.38, 13.81, 7.23], [2.22, 11.23, 7.25], [-0.78, 8.34, 7.44], [1.87, 8.28, 7.45], [0.86, 13.39, 8.88], [3.4, 13.47, 8.75], [0.52, 10.44, 9.03], [3.14, 7.82, 9.11], [2.31, 11.66, 9.22], [3.09, 9.74, 9.59], [-0.43, 8.11, 10.43], [-0.31, 13.55, 10.67], [-0.34, 10.12, 10.83], [2.22, 7.55, 10.92], [4.06, 11.75, 10.22], [1.18, 11.87, 11.07], [0.87, 9.74, 12.54], [3.55, 9.85, 12.52], [-0.27, 13.93, 12.69], [2.3, 11.54, 12.81], [2.29, 8.01, 12.89], [2.26, 13.52, 13.43], [3.85, 11.67, 14.43], [-0.31, 9.93, 14.32], [1.26, 11.29, 14.52], [-1.26, 13.75, 14.53], [1.09, 8.2, 14.62], [3.71, 8.29, 14.6], [2.47, 13.41, 16.16], [2.23, 7.84, 16.28], [-0.24, 13.65, 16.35], [0.19, 10.01, 16.39], [1.84, 11.45, 16.45], [2.87, 9.76, 16.74], [3.32, 11.86, 18.11], [0.68, 11.82, 18.1], [-0.83, 10.12, 18.18], [1.69, 7.69, 18.25], [-0.72, 13.55, 18.39], [4.31, 8.03, 18.45], [2.87, 9.85, 19.62], [1.88, 11.6, 19.81], [2.74, 7.84, 19.97], [0.19, 10.29, 20.01], [3.11, 13.35, 20.18], [0.45, 13.36, 20.2], [1.48, 8.26, 21.64], [4.13, 8.3, 21.67], [1.78, 11.25, 21.82], [-0.8, 13.77, 21.87], [0.09, 9.98, 22.04], [-0.86, 11.75, 22.3], [2.78, 13.52, 23.14], [2.69, 8.07, 23.39], [2.74, 11.51, 23.59], [0.13, 14.06, 23.66], [3.95, 9.74, 23.79], [1.31, 9.79, 23.83], [1.47, 11.94, 25.24], [-1.18, 11.98, 25.29], [2.65, 7.67, 25.41], [0.04, 10.22, 25.48], [0.09, 13.66, 25.67], [-0.0, 8.21, 25.94], [3.64, 9.98, 26.78], [2.69, 11.75, 27.03], [3.58, 7.96, 27.2], [1.0, 10.48, 27.25], [-1.35, 13.43, 27.41], [1.3, 13.47, 27.44], [2.32, 8.37, 28.87], [-0.34, 8.38, 28.9], [2.6, 11.42, 29.05], [0.03, 13.88, 29.09], [0.9, 10.12, 29.25], [-0.08, 11.87, 29.47], [-1.55, 13.69, 30.62], [3.5, 8.18, 30.67], [8.38, 11.8, 2.05], [4.17, 10.07, 2.07], [5.64, 8.25, 3.23], [5.78, 13.74, 3.47], [5.75, 10.26, 3.62], [8.31, 7.81, 3.64], [4.54, 11.99, 3.79], [7.2, 11.98, 3.84], [7.01, 9.85, 5.26], [4.36, 9.8, 5.28], [5.87, 14.08, 5.46], [8.45, 11.56, 5.52], [8.42, 8.12, 5.68], [8.52, 13.58, 5.93], [4.86, 11.8, 6.81], [5.82, 10.02, 7.04], [4.89, 13.82, 7.28], [7.52, 11.29, 7.3], [4.53, 8.34, 7.41], [7.19, 8.29, 7.44], [6.15, 13.37, 8.91], [8.82, 13.34, 8.94], [5.98, 10.27, 9.05], [8.43, 7.9, 9.13], [7.55, 11.67, 9.34], [8.55, 9.92, 9.58], [4.84, 8.05, 10.38], [4.91, 13.53, 10.81], [4.93, 10.05, 10.77], [7.51, 7.61, 10.93], [9.03, 11.89, 11.08], [6.4, 11.86, 11.13], [6.16, 9.73, 12.52], [8.85, 9.71, 12.58], [5.08, 13.99, 12.83], [7.64, 11.45, 12.75], [7.56, 8.02, 12.92], [7.76, 13.47, 13.15], [9.2, 11.64, 14.32], [4.98, 9.97, 14.3], [6.57, 11.31, 14.48], [4.02, 13.76, 14.61], [6.36, 8.23, 14.64], [9.03, 8.31, 14.73], [7.76, 13.37, 16.04], [7.52, 7.85, 16.29], [5.09, 13.64, 16.38], [5.46, 10.04, 16.38], [7.1, 11.45, 16.44], [8.13, 9.77, 16.77], [8.6, 11.88, 18.1], [5.97, 11.82, 18.11], [4.47, 10.1, 18.19], [6.98, 7.7, 18.26], [4.56, 13.55, 18.4], [9.61, 8.05, 18.46], [8.17, 9.87, 19.63], [7.18, 11.61, 19.82], [8.04, 7.85, 19.97], [5.49, 10.3, 20.02], [8.41, 13.36, 20.18], [5.74, 13.36, 20.2], [6.78, 8.25, 21.63], [9.43, 8.3, 21.67], [7.07, 11.26, 21.83], [4.49, 13.77, 21.87], [5.39, 9.98, 22.04], [4.43, 11.75, 22.3], [8.08, 13.52, 23.14], [7.98, 8.07, 23.39], [8.04, 11.51, 23.59], [5.43, 14.06, 23.66], [9.25, 9.75, 23.79], [6.6, 9.79, 23.83], [6.77, 11.94, 25.24], [4.12, 11.98, 25.29], [7.94, 7.67, 25.41], [5.33, 10.22, 25.48], [5.39, 13.66, 25.67], [5.29, 8.21, 25.94], [8.94, 9.98, 26.78], [7.98, 11.75, 27.03], [8.88, 7.96, 27.2], [6.3, 10.48, 27.25], [3.94, 13.43, 27.41], [6.59, 13.47, 27.44], [7.62, 8.37, 28.87], [4.96, 8.38, 28.9], [7.89, 11.42, 29.05], [5.32, 13.88, 29.09], [6.2, 10.12, 29.25], [5.22, 11.87, 29.47], [3.75, 13.69, 30.62], [8.8, 8.18, 30.67], [-0.03, -1.78, 11.99]]}, "run_times": ["search for forms and paths on the learned potential PET-MAD, 4 runs (241 to 325 atoms): 2 to 14,328 s each on 16 vCPUs (AMD EPYC, AMD EPYC 9755).", "r²SCAN relaxations of forms, paths and saddles in the DFT code, 116 runs (241 to 325 atoms): 13 to 964 s each on one H100.", "search for forms and paths on the learned potential PET-MAD, 42 runs (241 to 325 atoms): 1 to 11,067 s each on 8 vCPUs (AMD EPYC, AMD EPYC 9755, Intel Xeon).", "r²SCAN single point, with a search for lower electronic states, in the DFT code, 10 runs (240 to 325 atoms): 27 to 72 s each on one H100.", "HSE06 stresses of the perfect crystal, for its lattice, in the DFT code (12 atoms): 42 s on 16 vCPUs (AMD EPYC).", "HSE06 single point, with a search for lower electronic states, in the DFT code, 6 runs (241 to 325 atoms): 83 to 160 s each on one H100.", "r²SCAN electronic permittivity of the perfect crystal (12 atoms): 29 s on 16 vCPUs (AMD EPYC).", "DD-PBE0 stresses of the perfect crystal, for its lattice, in the DFT code (12 atoms): 34 s on 16 vCPUs (AMD EPYC).", "DD-PBE0 single point, with a search for lower electronic states, in the DFT code, 6 runs (241 to 325 atoms): 98 to 211 s each on one H100.", "PBEsol stresses of the perfect crystal, for its lattice, in the DFT code (12 atoms): 10 s on 16 vCPUs (AMD EPYC).", "PBEsol single point, with a search for lower electronic states, in the DFT code, 6 runs (241 to 325 atoms): 18 to 28 s each on one H100.", "r²SCAN single point, with a search for lower electronic states, in the DFT code (324 atoms): 47 s on one H200.", "HSE06 single point, with a search for lower electronic states, in the DFT code, 2 runs (240 to 324 atoms): 86 to 142 s each on one H200.", "DD-PBE0 single point, with a search for lower electronic states, in the DFT code, 2 runs (240 to 324 atoms): 99 to 173 s each on one H200.", "PBEsol single point, with a search for lower electronic states, in the DFT code, 2 runs (240 to 324 atoms): 21 to 27 s each on one H200.", "r²SCAN band edges of the perfect crystal (12 atoms): 5 s on 16 vCPUs (AMD EPYC).", "HSE06 band edges of the perfect crystal (12 atoms): 14 s on 16 vCPUs (AMD EPYC).", "DD-PBE0 band edges of the perfect crystal (12 atoms): 16 s on 16 vCPUs (AMD EPYC).", "PBEsol band edges of the perfect crystal (12 atoms): 4 s on 16 vCPUs (AMD EPYC).", "r²SCAN relaxations of forms, paths and saddles in the DFT code, 43 runs (241 atoms): 152 to 5,689 s each on 16 vCPUs (AMD EPYC 9755, Intel Xeon 6975P-C, Intel Xeon Platinum 8124M, Intel Xeon Platinum 8375C, Intel Xeon Platinum 8488C)."]}